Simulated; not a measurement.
{"fragment": "Co(CO)3(NO)", "formula": "CoC3NO4", "covered_by": "Si*, 18 in the cell, or 16.1 a nm²", "face": "CoSi₂(111)", "about": "Part of a network of reactions for the thermal atomic layer deposition of CoSi2 on itself. The slab was cut from the crystal at rev-vdW-DF2's lattice (a = 5.349 Å), and is 10.7 Å thick, with its lowest 50% of atoms held and Si outermost. In rev-vdW-DF2 it had the lowest surface energy of 18 endings of 9 low-index faces that aren't polar, each in its smallest cell, at chemical potentials midway between those of the film's equilibria with its two neighbouring solids. In rev-vdW-DF2's tests of this slab with Cl, CO and an adatom, a finer k-mesh than the energies' moved an energy of adsorption by up to 0.02 eV (1.6%), a wider cell (where the site was the same) by 0.01 eV (1.2%), and more held layers by 0.09 eV (7.5%), where the percentages are of those energies' mean size.", "method": "Plane-wave PAW DFT in our DFT code. rev-vdW-DF2 made the structures and vibrations, from starts that learned potentials proposed, and r²SCAN+rVV10, optB88-vdW and RPBE are single points on those structures. optB88-vdW is close kin to rev-vdW-DF2, so their agreement shows little. RPBE has no dispersion, so it binds large fragments too weakly, to the slab and to each other. A star marks what is adsorbed. Energies are electronic, with no zero-point energy unless they say so. PET-MAD ran with D3 dispersion. The slab is Co36Si72, with its lowest 54 atoms held, in a cell of 1.12 nm² by 30 Å, with a dipole correction. Its k-mesh is 2×2 shifted for structures and 3×3 shifted for energies, which are extrapolated from a Gaussian smearing of 0.2 eV. Each energy had a search for lower electronic states. rev-vdW-DF2's also tested for a magnet, and the other methods have spin only where it found one. In a bond or a structure the slab's atoms are marked (s) and the layer's (l), and z is from the slab's highest atom under the layer alone. Atoms count as bonded within 1.22 times the sum of their covalent radii plus 0.1 Å, and hollows of different stacking aren't told apart. Wavenumbers are with the slab held still, so by the reduced mass the stretch of a bond to one of its atoms is too low, by up to about half where that atom is much the lighter. The layer is held still too, so the stretch of a heavy atom's bond to one of its light atoms can be several times too low. The layer serves as the surface. Its atoms stay near their places in the lowest arrangement found in which all touch the slab, and none of the slab's moves by over about 1.8 Å. Each energy is taken against that layer alone. Whatever the equation names is added to the whole layer. Whether such a layer would form, or last at a process's temperature, isn't tested here.", "the_layer_alone_in_rev-vdW-DF2": {"copies_by_their_bonds": {"Si to 1 Si": 9, "Si to 1 Co and 3 Si": 9}, "contacts_of_bonding_length_between_copies": {"Si–Si": 27}}, "known_errors": ["Against 9 binding energies of H, O and small molecules on Ru, Rh and Ir, derived from measurements, the mean absolute error was 0.33 eV (29% of the mean size) in rev-vdW-DF2, 0.49 (43%) in r²SCAN+rVV10, 0.33 (29%) in optB88-vdW and 0.29 (25%) in RPBE. In rev-vdW-DF2, all of them were too strong. RPBE's error is mostly that of NH₃ and two alkanes, which it binds too weakly or not at all. In rev-vdW-DF2, 7 differences between them of over 0.2 eV (0.61 on average) were 25% off, and 100% had the right sign. So rev-vdW-DF2 missed our pass mark (0.2 eV and 25%, with differences under 50% off and 85% right in sign). Trends between faces are barely tested. No measured case had a halogen, a precursor or a large ligand, or was on Mo or a compound.", "In all 26 whole reactions that were checked against tabulated enthalpies (of metal halides, carbonyls and RuO₄), all four methods put the way from the gaseous precursor to the film too far uphill, by a mean 1.6 to 1.9 eV a molecule (47% to 57% of the mean size). Their spread doesn't show this error, and how it's shared among the steps is unknown.", "That check is of clean faces. Among spectators only two values were checked, water's binding among O on Ru and CO's barrier to burning among O on Rh (with 0.44 of a layer, against the measured 0.5), and the mean absolute error was 0.18 eV (20% of the mean size) in rev-vdW-DF2, 0.33 (37%) in r²SCAN+rVV10, 0.18 (21%) in optB88-vdW and 0.27 (30%) in RPBE. These are too few for a pass.", "A lower arrangement may exist. A fragment that is no step's reactant has seldom had such a start.", "Of 161 random states and tops on covered faces, a search twice as long from another seed found one lower by over 0.1 eV for 29 (18%), by 1.12 eV at most, and only a higher one for 25. It found one for 1 of the 2 that had none.", "In 14 random cases with no spin in the narrower cells, VASP's r²SCAN+rVV10 gave the saddles' heights over their two ends within 0.008 eV of this program's on average (1.0% of their mean size), and 0.04 eV at worst."], "search": "The learned potential PET-MAD relaxed 112 starts, and then 96 changes to the lowest. The starts brought the free molecule down onto the layer, and as that could bond its centre to the surface, 72 more were docked. Another learned potential relaxed the lowest again, with more starts. DFT relaxed 5 of the proposed structures.", "reaction": "Co(CO)3(NO)(g) → Co(CO)3(NO)*", "its_energy_eV": {"covered": {"rev-vdW-DF2": -0.78, "r²SCAN+rVV10": -1.09, "optB88-vdW": -0.92, "RPBE": 0.58, "range": "1.67 eV, 198% of their mean size (0.31 eV without RPBE)", "signs": "differ, but only by RPBE's"}, "clean": {"rev-vdW-DF2": -0.39, "r²SCAN+rVV10": -0.46, "optB88-vdW": -0.52, "RPBE": 0.21}}, "rise_from_the_clean_face_eV": {"rev-vdW-DF2": -0.38, "r²SCAN+rVV10": -0.63, "optB88-vdW": -0.4, "RPBE": 0.37, "range": "1.00 eV, 225% of their mean size (0.25 eV without RPBE)", "signs": "differ, but only by RPBE's"}, "in_rev-vdW-DF2": {"bonded": "Co to 1 Si; N to 1 Si; O to 1 Si", "bonded_on_the_clean_face": "no bond to the slab", "bonds_to_the_slab_Å": {"Co1–Si(l)": [2.32], "N8–Si(l)": [1.78], "O9–Si(l)": [1.72]}, "own_bonds_Å": {"Co1–C2": 1.8, "C2–O3": 1.15, "Co1–C4": 1.79, "C4–O5": 1.15, "Co1–C6": 1.75, "C6–O7": 1.16, "Co1–N8": 1.95, "N8–O9": 1.45}, "bader_charge_e": -1.78, "bader_charges_e": {"Co1": 0.58, "C2": 0.97, "O3": -1.11, "C4": 0.94, "O5": -1.11, "C6": 0.91, "O7": -1.11, "N8": -0.9, "O9": -0.94}, "work_function_eV": {"the_layer_alone": 5.13, "with_it": 5.3}, "structure_Å": "Co1 0.00 0.00 4.78; C2 -0.46 -1.47 5.72; O3 -0.79 -2.37 6.37; C4 1.15 1.18 5.49; O5 1.91 1.90 5.98; C6 -1.45 0.89 5.20; O7 -2.40 1.46 5.52; N8 1.42 -0.89 3.79; O9 1.48 -2.32 3.99; Si(l) -0.92 0.16 2.66; Si(l) 2.52 -0.13 2.60; Si(l) 1.01 -3.04 2.49"}, "notes": ["Co(CO)3(NO)* is bound differently on the clean face (no bond to the slab), so the two faces' values are of unlike states."], "run_times": ["a search for a fragment's layers with the learned potential PET-MAD (134 atoms): 4,875 s on 16 vCPUs (AMD EPYC).", "anneals by molecular dynamics, and relaxations with a learned potential, and not DFT (126 atoms): 145 s on one shared H100.", "relaxations with a learned potential, and not DFT, 2 runs (126 to 135 atoms): 2 to 25 s each on one shared H100.", "rev-vdW-DF2 relaxation of a slab in our DFT code, 8 runs (126 to 135 atoms): 55 to 684 s each on 16 vCPUs (AMD EPYC, Intel Xeon).", "rev-vdW-DF2 single point on a slab in our DFT code, with a search for lower electronic states, 4 runs (126 to 135 atoms): 33 to 538 s each on 16 vCPUs (AMD EPYC).", "a search for a fragment's poses with the learned potential PET-MAD (135 atoms): 2,445 s on 16 vCPUs (AMD EPYC).", "r²SCAN+rVV10 single point on a slab in our DFT code, with a search for lower electronic states, 2 runs (126 to 135 atoms): 220 to 339 s each on 16 vCPUs (AMD EPYC).", "optB88-vdW single point on a slab in our DFT code, with a search for lower electronic states, 2 runs (126 to 135 atoms): 64 to 100 s each on 16 vCPUs (AMD EPYC).", "RPBE single point on a slab in our DFT code, with a search for lower electronic states, 2 runs (126 to 135 atoms): 60 to 68 s each on 16 vCPUs (AMD EPYC, Intel Xeon).", "rev-vdW-DF2 force constants of an adsorbate by finite differences in our DFT code, 2 runs (135 atoms): 696 to 1,014 s each on 16 vCPUs (AMD EPYC, Intel Xeon)."]}